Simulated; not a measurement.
{"formula": "AgAu6Bi", "space_group": "P4/mmm", "property": "plasma frequency and Fermi velocity", "method": {"name": "r²SCAN", "program": "The DFT code and BoltzTraP2 26.3.1", "known_error": "In our tests on 28 metals, its plasma frequencies missed the measured ones by 13% in the median and were mostly too high, most of all in the magnets Fe and FeSn, at 1.7 and 2.6 times the measured."}, "notes": ["BoltzTraP2 interpolated the bands from 140 irreducible k-points. The sums over the Fermi surface are at 300 K, without spin–orbit coupling. The plasma frequency is Drude's, unscreened. All electrons are taken to have one mean free path λ, which isn't calculated. Correlations that make electrons heavier are left out."], "values": {"plasma_frequency_eV": 5.7, "rms_fermi_velocity_1e5_m_per_s": 8.86, "resistivity_times_mean_free_path_1e-16_ohm_m2": 14.1, "lowest_plasma_frequency_eV": 5.6, "highest_plasma_frequency_eV": 5.75, "resistivity_times_mean_free_path_along_best_axis_1e-16_ohm_m2": 14.0, "resistivity_times_mean_free_path_along_worst_axis_1e-16_ohm_m2": 14.5}, "structure": {"cell": {"a": 4.259, "c": 8.36}, "sites": [["Ag", "1a", 0, 0, 0], ["Au", "1c", 0.5, 0.5, 0], ["Au", "1d", 0.5, 0.5, 0.5], ["Au", "4i", 0, 0.5, 0.2335], ["Bi", "1b", 0, 0, 0.5]], "relaxed_in": "r²SCAN", "starting_structure": "a calculated one from the Alexandria database"}, "ground_state": {"method": "r²SCAN", "program": "dft", "energy_above_hull_meV_per_atom": 73, "magnetic_order": "none"}, "notes_on_the_results": {"notes": ["The plasma frequency is 5.75 eV in the ab plane and 5.60 along c, with a root mean square of 5.70. On their own k-mesh, these sums have 0.30 states per eV and atom at the Fermi level.", "The resistivity times λ is 14.0 × 10⁻¹⁶ Ω m² in the ab plane and 14.5 along c, with a harmonic mean of 14.1.", "The remaining notes are on the crystal's structure and ground state.", "Spin–orbit coupling takes the ground state's density of states at the Fermi level from 0.30 to 0.37 per eV per atom."]}, "run_times": {"this_property": ["r²SCAN single point with band energies, 2 runs (8 atoms, 294 k-points): 18 s (bands at 60 k-points) and 27 s (bands at 140 k-points) on 4 vCPUs (Intel Xeon).", "r²SCAN single point with band energies (8 atoms, 294 k-points, bands at 320 k-points): 22 s on 16 vCPUs (Intel Xeon).", "BoltzTraP2, band interpolation and Boltzmann transport, 2 runs (8 atoms, 4 bands): 9 s (60 irreducible k-points) and 9 s (140 irreducible k-points) on 4 vCPUs (AMD EPYC).", "Together these used 10 vCPU-minutes."]}}